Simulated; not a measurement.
{"formula": "FrBiS2", "space_group": "R-3m", "property": "spin–orbit splittings at the band edges", "method": {"name": "r²SCAN with spin–orbit coupling", "program": "dft", "known_error": "In our tests on 11 semiconductors with no atom heavier than tellurium, r²SCAN's split-off energies were typically 5% under the measured ones (in Carrier and Wei, arXiv:cond-mat/0403409), while its gaps are usually too narrow, and its spin splittings have had only one test against measurement (Sakano et al., arXiv:1205.3005)."}, "notes": ["The bands, and so the gap, were made self-consistent with spin–orbit coupling, with no atom moved.", "The crystal has an inversion, which with time reversal keeps every level twofold, so no band's spins are split.", "Coordinates of k are in the reciprocal axes of the conventional cell.", "The remaining notes are on the crystal's structure and ground state.", "Nearly all the compounds of Fr from which the hull is built are copies of like elements' compounds, so a missing competing phase is likelier than usual.", "Without spin–orbit coupling, the gap in r²SCAN+rVV10 of a compound of Pb, Bi or Po can be far wider than the real one, as it is in PbTe and Bi₂Te₃.", "With spin–orbit coupling a gap in r²SCAN+rVV10 is usually too narrow, so it needn't be nearer the real one than the gap without."], "values": {"r²SCAN_gap_without_the_coupling_eV": 1.53, "r²SCAN_gap_with_the_coupling_eV": 1.03, "valence_top_at": "near k = (0.25, 0.25, 1.5)", "conduction_bottom_at": "zone-boundary point k = (0, 0, 1.5)", "valence_spin_splitting_meV": 0, "valence_spin_splitting_coefficient_α_eV_Å": 0, "conduction_spin_splitting_meV": 0, "conduction_spin_splitting_coefficient_α_eV_Å": 0}, "structure": {"cell": {"a": 4.17, "c": 24.609}, "sites": [["Fr", "3a", 0, 0, 0], ["Bi", "3b", 0, 0, 0.5], ["S", "6c", 0, 0, 0.2293]], "relaxed_in": "r²SCAN+rVV10", "starting_structure": "a guess, made by putting other elements into another crystal's structure, with its cell estimated from like compounds, by learned potentials and a fit to DFT's volumes"}, "ground_state": {"method": "r²SCAN+rVV10", "program": "dft", "energy_above_hull_meV_per_atom": 0, "magnetic_order": "none"}, "notes_on_the_results": {"notes": ["Without the coupling, neither edge is a threefold level that lies clear of the other bands, so no split-off energy is given."]}, "run_times": {"this_property": ["r²SCAN single point, 2 runs (4 atoms): 8 s (100 k-points) and 8 s (392 k-points) on 4 vCPUs (Intel Xeon).", "r²SCAN single point with band energies, 3 runs (4 atoms, 100 k-points): from 7 s (bands at 44 k-points) to 9 s (bands at 51 k-points) on 4 vCPUs (Intel Xeon), summing to 24 s.", "r²SCAN+SOC single point with band energies (4 atoms, 100 k-points, with a search for the band edges over many further k-points): 39 s on 16 vCPUs (Intel Xeon).", "Together these used 13 vCPU-minutes."]}}